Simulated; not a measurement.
{"formula": "RbAuSe2", "space_group": "Cmcm", "property": "refractive index and optical absorption", "method": {"name": "r²SCAN+rVV10 by independent particles, moved to HSE06's gap, without excitons, local fields, phonons or spin–orbit coupling", "program": "dft", "known_error": "In our tests on 54 crystals with direct gaps over 1.2 eV, it missed the refractive index measured below the gap by 3% on average, while Abbe numbers were about a quarter too high, and absorption near the edge was often only half the measured."}, "notes": ["If p, d or f levels of Au form a band edge, spin–orbit coupling mixes them, which can brighten a weak or forbidden transition, though not one that parity forbids, and can shrink the spread between polarisations.", "The onsets share the error of HSE06's gap. In our tests on 150 semiconductors to which it gave 1 to 4 eV, HSE06 missed the measured gap by 0.3 eV on average, and was up to about 1 eV too narrow in ionic ones.", "Coordinates of k are in the reciprocal axes of the conventional cell."], "caution": "Some of these results are doubtful; see the notes after them.", "values": {"refractive_index_at_long_wavelengths": 2.34, "electronic_permittivity": 5.47, "refractive_index_at_589_nm": 2.75, "refractive_index_at_589_nm_by_polarisation": {"along a": 1.79, "along b": 2.74, "along c": 3.46}, "birefringence_at_long_wavelengths": 1.007, "birefringence_at_589_nm": 1.676, "abbe_number": null, "onset_of_direct_absorption_at_1_per_μm_eV": 2.15, "onset_above_band_gap_eV": 0.56, "onset_of_direct_absorption_at_10_per_μm_eV": 2.76, "direct_absorption_at_589_nm_per_μm": 0.83, "efficiency_of_an_ideal_solar_cell_0.5_μm_thick_by_direct_absorption_percent": 16.6}, "structure": {"cell": {"a": 5.923, "b": 13.693, "c": 7.332}, "sites": [["Rb", "4c", 0, 0.1624, 0.25], ["Au", "4c", 0, 0.4987, 0.25], ["Se", "8f", 0, 0.3785, 0.5014]], "relaxed_in": "r²SCAN+rVV10", "starting_structure": "a calculated one from the Alexandria database"}, "ground_state": {"method": "r²SCAN+rVV10", "program": "dft", "energy_above_hull_meV_per_atom": 77, "magnetic_order": "none"}, "notes_on_the_results": {"notes": ["Every transition is moved up by 0.65 eV, which makes the least direct gap 1.81 eV, as in HSE06. The band gap in HSE06 is 1.60 eV, and without phonons nothing is absorbed between the two.", "The transition across r²SCAN+rVV10's least direct gap, at a point near k = (0.03, 1, 0.46), is weak: its Kane energy 2|p|²/m is 0.09 eV, as a mean over polarisations (0.27 along a, 0.00 along b and 0.00 along c). That is summed over the 2 transitions within about 0.03 eV of the lowest. The first transition at that point whose mean Kane energy is 1 eV or more lies 1.04 eV higher.", "Direct absorption that is under 1 per μm, but can still matter in a thick piece, begins at the least direct gap of 1.81 eV.", "Some polarisation reaches 1 per μm at 1.83 eV, and at 2.17 eV all of them do, a spread of 0.35 eV. By axis, it is first reached at 1.83 eV along a, 2.16 eV along b and 2.17 eV along c. In between, the strongest absorption falls back to 1.4 per μm, at 2.17 eV.", "Up to 9 eV, the mean ε₂, smoothed by 0.1 eV, has peaks of 11 at 3.0 eV, 4.1 at 5.2 eV and 6.3 at 7.0 eV.", "Light of 589 nm lies above the direct gap, so the index there is the real part of a complex one, which we haven't tested and which can change fast with the wavelength. The mean index rises by 0.3857 from 656 to 486 nm, for an Abbe number of 4.5, which doesn't count, since the crystal absorbs at or near those wavelengths.", "Sunlight (AM1.5G) offers 25.6 mA/cm² above the band gap of 1.60 eV, of which a film 500 nm thick on a mirror, with no reflection at its front, absorbs 14.1 by direct transitions. With only the radiative loss of a perfect absorber with that gap, a film's efficiency would be 16.6%.", "The remaining notes are on the crystal's structure and ground state.", "The crystal lies 77 meV per atom above another structure of this formula, one built by analogy with a form of KAuSe₂, in space group P4/mbm.", "At its size, the gap in r²SCAN+rVV10 is typically 20 to 40% too narrow, by our tests, and can be under half the real one."]}, "run_times": {"this_property": ["HSE06 single point with band energies (8 atoms, 48 k-points, bands at 1 k-point): 32 s on 16 vCPUs (Intel Xeon).", "r²SCAN+rVV10 single point with independent-particle optics (8 atoms, 120 k-points, 60-point k-mesh for the optics, 111 bands, k·p interpolation between the k-points): 67 s on 4 vCPUs (Intel Xeon).", "r²SCAN+rVV10 single point with independent-particle optics (8 atoms, 120 k-points, 1 k-point for the optics, 15 empty bands): 28 s on 4 vCPUs (Intel Xeon).", "Together these used 15 vCPU-minutes."]}}